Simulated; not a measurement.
{"formula": "Ca3MgTe4", "space_group": "P4/mmm", "property": "orbital make-up of the electronic states", "method": {"name": "r²SCAN+rVV10, with Löwdin's projections of the states", "program": "our DFT code", "known_error": "In our tests on 61 crystals, our DFT code and VASP agreed within 0.05 eV on a centre and 1 point on a share nine times in ten, but another choice of orbitals often changes a share by 10 to 60% of itself, and typically moves a centre by 0.1 eV, or by 0.3 for an early metal's d and 0.7 for a metal's p."}, "notes": ["Our DFT code projects the states on free atoms' orbitals, made orthogonal by Löwdin's method, and our own script averages over energy, so counts and shares are approximate.", "A shell's centre is the mean energy of the middle 80% of its filled states, over all its element's atoms, and its marks are the means around their 10% and 90% points. Its count includes its share of the bonds, so a formally empty shell has one too.", "Energies are from the valence-band top, and states are counted down to −17 eV. A shell may have gaps between its marks, so its centre is a mean and needn't be a level. Weight in a distant band can pull a mark far out, and the centre too.", "The shares of the highest filled and the lowest empty state are means over any states that are degenerate with them. Those within 0.3 eV can differ, since a flatter band nearby can outweigh that state.", "The empty d shell of Ca is projected on for the shares, and not for the counts.", "The d shell of Ca is wide enough to take in part of the neighbours' states, so its weight in the filled states can be too high.", "These states are calculated without spin–orbit coupling, which would split Te 5p.", "The remaining notes are on the crystal's structure and ground state.", "The gap in r²SCAN+rVV10 is typically 20 to 30% too narrow, by our tests.", "With spin–orbit coupling a gap in r²SCAN+rVV10 is usually too narrow, so it needn't be nearer the real one than the gap without."], "caution": "Some of these results are doubtful; see the notes after them.", "values": {"filled_shells": {"Te 5s": {"electrons_per_atom": 1.8, "centre_eV": -10.23, "lower_mark_eV": -10.6, "upper_mark_eV": -9.8}, "Te 5p": {"electrons_per_atom": 5.4, "centre_eV": -1.78, "lower_mark_eV": -3.1, "upper_mark_eV": -0.7}}, "shares_within_0.3_eV_of_the_valence_band_top_percent": {"Te 5p": 94, "Ca 3d": 5, "the rest": 2}, "shares_within_0.3_eV_of_the_conduction_band_bottom_percent": {"Ca 3d": 49, "Te 5p": 7, "Te 5s": 2, "the rest": 43}, "shares_of_the_highest_filled_state_percent": {"Te 5p": 99, "the rest": 1}, "shares_of_the_lowest_empty_state_percent": {"Ca 3d": 91, "the rest": 9}}, "structure": {"cell": {"a": 4.432, "c": 12.46}, "sites": [["Ca", "1a", 0, 0, 0], ["Ca", "2h", 0.5, 0.5, 0.2533], ["Mg", "1b", 0, 0, 0.5], ["Te", "1c", 0.5, 0.5, 0], ["Te", "1d", 0.5, 0.5, 0.5], ["Te", "2g", 0, 0, 0.259]], "relaxed_in": "r²SCAN+rVV10", "starting_structure": "a calculated one from the Alexandria database"}, "ground_state": {"method": "r²SCAN+rVV10", "program": "our DFT code", "energy_above_hull_meV_per_atom": 36, "magnetic_order": "none"}, "notes_on_the_results": {"notes": ["The rest of the states lies in shells that aren't named, such as most elements' outer s, or in no orbital, as between the atoms. At the conduction-band bottom it is so large that the named shells are a poor description. Most metals' empty p shells aren't projected on, so their neighbours' counts and shares take in part of that weight."]}, "run_times": {"this_property": ["Our DFT code, r²SCAN+rVV10 single point with density of states, 2 runs (8 atoms, 108 k-points, 845-point k-mesh for the density of states): 12 to 14 s each on 16 vCPUs (AMD EPYC).", "Of these, the runs added for the analysis of the shells (methods run: r²SCAN+rVV10) used 3.7 vCPU-minutes.", "Of these, the runs added for the analysis of the band edges (methods run: r²SCAN+rVV10) used 3.2 vCPU-minutes.", "A calculation may also rest on runs that weren't added for it."]}}